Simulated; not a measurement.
{"material": "amorphous SiO₂/largely crystalline HfO₂ with an oxide layer of 75% V and 25% Sr", "family": "dipole layers between amorphous silica and largely crystalline hafnia", "design": {"dopant": "V", "codopant": "Sr", "share": 25}, "added_cations_1e14_per_cm2": {"Sr": 1.81, "V": 5.44}, "method": "Learned potentials made this structure. NEP89 quenched the two films, and PET-MAD relaxed them, and then, with every mass set to 25 u, melted the middle of the stack at 5000 K, held it at 3200 K for 4.5 ps, cooled it to 1400 K in 9 ps and then to 100 K, and relaxed it. r²SCAN at 500 eV (PAW, Γ point, dipole correction) then relaxed it for up to 12 steps, towards 0.12 eV/Å. Atoms tagged 0 stayed where the potentials put them, and those tagged 2 moved as one body. The undoped stacks' and crystalline oxides' values were calculated beforehand in the DFT code, with the same PAW files. A threshold shift is the vacuum step of a blank, which is the same stack with a layer of HfO₂, less this stack's.", "check_against_measurements": "This method missed its check: for six elements, differences between mean shifts were 0.32 V off, where 0.25 was allowed and predicting no change gives 0.44. That supports a large change's direction, and not its size. The other quantities are unchecked. Measured with Sr alone, in other stacks: the most negative of five caps of unknown dose (Kirsch et al., Applied Physics Letters, 2008), whose shifts were 0.25 to 0.6 V in size (Sivasubramani et al., VLSI Symposium 2007). No measured shift was compared for V.", "limits": "There is no silicon channel, gate metal or fixed charge, and the layer was put at the interface by hand. The potentials have no explicit long-range electrostatics. PET-MAD's energies favour large dipoles more than r²SCAN's do, so it probably exaggerates differences between layers. The slab's free faces can set its gap. The melt's height is fixed by an assumed volume for each oxide, which the added thickness mostly repeats.", "note": "This is one small glass. Its step scatters from glass to glass by 0.6 to 1.2 V, depending on the layer, so only the mean of many is a prediction. A state's shares are as the DFT code divides it among the atoms, and another division would give other shares.", "zero_of_the_shifts": "The blank only adds HfO₂ to HfO₂, which should shift nothing, yet its vacuum step lies 0.26 ± 0.05 V from that of the stack with no layer, for an unknown cause. So the zero of these shifts is unsure by about that much, and those from the blank were mostly more negative than the measured ones.", "threshold_shift_of_all_cells_V": {"mean": -0.378, "standard_error": 0.071, "cells": 126, "mean_from_the_stack_with_no_layer": -0.111}, "r2SCAN": {"vacuum_step_hafnia_less_silica_eV": -0.588, "slab_gap_eV": 1.486, "highest_filled_state_shares": {"Si": 0.0, "O": 0.95, "Hf": 0.05, "V": 0.0, "Sr": 0.0}, "lowest_empty_state_shares": {"Si": 0.0, "O": 0.21, "Hf": 0.01, "V": 0.77, "Sr": 0.0}, "threshold_shift_V": -1.195, "largest_force_left_eV_per_angstrom": 0.077, "dopants": {"Sr": {"effective_coordination_number": 5.07, "oxygen_bond_angstrom": 2.536, "share_of_its_oxygens_on_Si": 0.33, "share_of_its_oxygens_on_Hf": 0.42}, "V": {"effective_coordination_number": 3.92, "oxygen_bond_angstrom": 1.72, "share_of_its_oxygens_on_Si": 0.32, "share_of_its_oxygens_on_Hf": 0.41}}, "Si_O_Si_bridges": 43, "oxygens_on_one_Si": 10, "O_O_bonds": 0}, "structure_from_the_learned_potentials": {"cell_angstrom": [10.5, 10.5, 30.0], "elements": "Si Si Si O O Si O Si O O O O O Si O Si O Si O O O Si O O Si O O O O O Si Si Si O Si Si O Si O O O O Si O Si O O O O O Si Si O O O Si Si O O O Si O O Si O O O O O O O O O O Hf O Hf Hf Hf O O Hf O O O O O O Hf Hf O Hf Hf O O Hf Hf O O Hf Hf Hf O O O Hf O Hf O Hf Hf O O O O O Hf O O Hf O O O O O O O O O O Hf O O O O O Hf O O Hf O O O Hf O V O V O O O O O Sr Sr V O V O O V O O O O O O O V", "tags": "0111111110000101010111011111001000110011111001111100000000010000100101112111222211211221122121221212212121112212111211221111212112112221212222211111111111111111111111111", "positions_angstrom": [[6.223, 4.49, 6.637], [5.951, 4.22, 9.727], [8.335, 2.685, 10.407], [4.608, 5.056, 13.362], [7.898, 5.165, 13.465], [1.06, 5.664, 10.988], [0.955, 4.938, 9.544], [9.71, 9.562, 12.866], [10.14, 5.678, 11.857], [4.187, 0.811, 5.987], [7.568, 8.087, 6.088], [6.368, 3.982, 8.165], [7.666, 4.291, 5.889], [3.899, 8.46, 11.779], [9.73, 7.758, 7.57], [4.352, 2.224, 11.564], [4.166, 2.169, 8.181], [8.985, 1.924, 13.184], [9.373, 4.705, 7.824], [4.221, 1.454, 15.392], [9.916, 3.254, 13.329], [10.155, 9.487, 15.762], [4.89, 8.663, 6.442], [10.397, 8.959, 14.217], [6.797, 9.081, 11.881], [5.544, 5.752, 9.833], [6.921, 7.662, 11.092], [6.953, 10.281, 10.827], [3.679, 10.112, 8.28], [10.27, 10.38, 7.297], [7.457, 0.129, 9.341], [9.988, 9.17, 8.311], [6.169, 7.696, 6.897], [6.127, 0.39, 8.462], [5.851, 7.3, 9.918], [3.209, 5.706, 13.123], [9.416, 6.224, 5.54], [9.2, 7.764, 6.035], [9.798, 3.266, 10.171], [2.199, 5.098, 11.981], [1.195, 5.318, 17.184], [10.457, 9.186, 11.478], [1.265, 8.76, 10.56], [8.571, 9.499, 8.988], [10.389, 3.931, 8.836], [4.438, 7.968, 10.328], [8.146, 1.586, 9.26], [7.343, 3.932, 10.484], [1.408, 7.177, 10.628], [8.113, 9.212, 12.859], [9.216, 4.729, 6.194], [3.746, 9.859, 6.66], [6.428, 7.874, 8.521], [5.076, 3.48, 6.032], [2.205, 9.547, 6.12], [0.645, 10.102, 5.964], [0.906, 2.618, 6.294], [0.977, 9.071, 8.931], [0.717, 1.18, 5.492], [4.814, 3.42, 10.546], [3.995, 2.358, 6.561], [5.842, 6.102, 6.599], [2.51, 2.918, 6.168], [4.596, 0.791, 8.943], [4.475, 0.93, 10.536], [0.59, 2.769, 7.914], [10.373, 3.712, 5.618], [2.58, 9.372, 11.338], [10.183, 8.895, 5.269], [5.251, 9.144, 12.474], [2.985, 2.224, 12.321], [3.352, 7.319, 12.792], [9.776, 4.678, 22.909], [8.168, 0.789, 21.069], [4.71, 2.419, 17.238], [4.747, 5.934, 21.002], [1.027, 0.543, 23.202], [6.276, 8.452, 24.299], [2.772, 3.205, 24.301], [6.276, 9.926, 22.91], [2.796, 4.275, 19.545], [10.01, 2.067, 20.541], [6.275, 1.953, 22.716], [0.922, 3.484, 20.958], [10.483, 0.56, 15.954], [4.524, 1.908, 24.674], [1.026, 1.914, 24.674], [4.4, 0.772, 21.061], [6.37, 2.056, 20.578], [9.776, 3.207, 24.302], [2.777, 9.928, 22.916], [9.535, 7.132, 20.65], [6.273, 3.204, 24.301], [1.668, 7.078, 18.84], [1.026, 7.162, 24.675], [9.779, 8.456, 24.303], [4.723, 4.66, 19.414], [2.776, 1.956, 22.716], [3.504, 1.776, 18.795], [4.525, 0.542, 23.201], [4.523, 5.79, 23.195], [8.117, 9.995, 19.454], [6.279, 7.202, 22.712], [4.943, 8.546, 19.97], [8.022, 1.909, 24.672], [9.913, 2.207, 17.14], [6.385, 5.835, 18.937], [2.748, 2.437, 20.672], [8.027, 7.159, 24.668], [1.025, 5.795, 23.198], [7.966, 4.538, 18.796], [1.022, 4.356, 24.728], [0.879, 3.132, 15.765], [6.096, 2.966, 15.698], [2.374, 5.473, 14.594], [4.524, 4.35, 24.722], [0.969, 4.971, 19.4], [0.737, 6.102, 21.046], [9.782, 1.958, 22.718], [2.776, 8.454, 24.301], [5.517, 2.128, 12.827], [7.936, 8.521, 20.798], [2.305, 9.664, 18.85], [4.718, 3.266, 20.883], [8.024, 4.351, 24.724], [8.142, 3.227, 20.295], [9.778, 9.928, 22.914], [7.964, 5.953, 21.08], [4.688, 10.415, 17.323], [6.275, 4.675, 22.909], [4.253, 10.228, 19.347], [7.195, 8.535, 18.274], [4.527, 7.157, 24.668], [2.774, 7.205, 22.714], [9.786, 7.208, 22.715], [6.083, 3.142, 18.736], [8.024, 5.79, 23.197], [1.133, 0.946, 20.95], [2.772, 4.678, 22.913], [8.025, 0.54, 23.201], [4.528, 9.598, 24.726], [8.024, 9.6, 24.727], [1.028, 9.604, 24.731], [6.245, 7.218, 20.578], [8.563, 9.263, 16.065], [6.079, 1.802, 14.416], [9.382, 0.934, 18.687], [4.66, 10.02, 15.65], [7.914, 1.857, 14.363], [0.567, 8.592, 16.767], [7.626, 6.619, 16.409], [3.24, 9.564, 15.03], [10.158, 5.534, 14.856], [5.718, 5.377, 15.351], [1.963, 1.282, 14.157], [7.259, 8.192, 16.605], [9.534, 5.786, 19.022], [9.474, 4.974, 13.333], [6.106, 0.096, 14.652], [8.46, 3.504, 17.162], [1.109, 4.846, 15.632], [0.17, 3.129, 18.702], [5.681, 8.394, 15.852], [10.096, 8.771, 19.414], [6.328, 0.485, 19.282], [8.211, 1.93, 11.804], [10.014, 0.668, 13.109], [4.263, 4.282, 17.294], [1.092, 8.558, 18.469]]}, "structure_after_r2SCAN": {"cell_angstrom": [10.5, 10.5, 30.0], "elements": "Si Si Si O O Si O Si O O O O O Si O Si O Si O O O Si O O Si O O O O O Si Si Si O Si Si O Si O O O O Si O Si O O O O O Si Si O O O Si Si O O O Si O O Si O O O O O O O O O O Hf O Hf Hf Hf O O Hf O O O O O O Hf Hf O Hf Hf O O Hf Hf O O Hf Hf Hf O O O Hf O Hf O Hf Hf O O O O O Hf O O Hf O O O O O O O O O O Hf O O O O O Hf O O Hf O O O Hf O V O V O O O O O Sr Sr V O V O O V O O O O O O O V", "tags": "0111111110000101010111011111001000110011111001111100000000010000100101112111222211211221122121221212212121112212111211221111212112112221212222211111111111111111111111111", "positions_angstrom": [[6.223, 4.49, 6.637], [5.974, 4.247, 9.72], [8.338, 2.712, 10.402], [4.83, 5.081, 13.096], [8.074, 5.203, 13.44], [1.184, 5.655, 10.914], [0.999, 4.922, 9.489], [9.756, 9.528, 12.777], [10.286, 5.664, 11.807], [4.187, 0.811, 5.987], [7.568, 8.087, 6.088], [6.368, 3.982, 8.165], [7.666, 4.291, 5.889], [3.925, 8.473, 11.759], [9.73, 7.758, 7.57], [4.399, 2.236, 11.535], [4.166, 2.169, 8.181], [9.064, 1.898, 13.142], [9.373, 4.705, 7.824], [4.442, 1.437, 15.239], [10.016, 3.221, 13.273], [10.306, 9.465, 15.616], [4.89, 8.663, 6.442], [10.529, 8.932, 14.076], [6.83, 9.072, 11.864], [5.514, 5.762, 9.822], [6.93, 7.652, 11.077], [6.977, 10.288, 10.83], [3.679, 10.112, 8.28], [10.27, 10.38, 7.297], [7.463, 0.139, 9.337], [9.988, 9.17, 8.311], [6.169, 7.696, 6.897], [6.127, 0.39, 8.462], [5.852, 7.302, 9.91], [3.389, 5.668, 12.97], [9.416, 6.224, 5.54], [9.2, 7.764, 6.035], [9.812, 3.271, 10.174], [2.358, 5.073, 11.847], [1.459, 5.306, 17.032], [10.456, 9.096, 11.39], [1.306, 8.739, 10.529], [8.571, 9.499, 8.988], [10.389, 3.931, 8.836], [4.453, 8.008, 10.298], [8.136, 1.605, 9.264], [7.374, 3.983, 10.469], [1.538, 7.165, 10.552], [8.164, 9.168, 12.82], [9.216, 4.729, 6.194], [3.746, 9.859, 6.66], [6.428, 7.874, 8.521], [5.076, 3.48, 6.032], [2.205, 9.547, 6.12], [0.645, 10.102, 5.964], [0.906, 2.618, 6.294], [0.977, 9.071, 8.931], [0.717, 1.18, 5.492], [4.854, 3.401, 10.497], [3.995, 2.358, 6.561], [5.842, 6.102, 6.599], [2.51, 2.918, 6.168], [4.596, 0.791, 8.943], [4.468, 0.919, 10.534], [0.59, 2.769, 7.914], [10.373, 3.712, 5.618], [2.588, 9.375, 11.352], [10.183, 8.895, 5.269], [5.283, 9.137, 12.456], [3.057, 2.284, 12.329], [3.412, 7.301, 12.745], [9.94, 4.721, 22.7], [8.322, 0.818, 20.858], [4.889, 2.463, 17.086], [4.9, 5.984, 20.799], [1.191, 0.586, 22.993], [6.44, 8.495, 24.09], [2.936, 3.248, 24.092], [6.44, 9.968, 22.701], [2.953, 4.287, 19.356], [10.171, 2.093, 20.346], [6.439, 1.996, 22.507], [1.067, 3.52, 20.772], [10.64, 0.536, 15.792], [4.688, 1.951, 24.465], [1.19, 1.956, 24.465], [4.572, 0.808, 20.851], [6.534, 2.095, 20.377], [9.94, 3.25, 24.092], [2.941, 9.971, 22.706], [9.709, 7.17, 20.454], [6.437, 3.247, 24.092], [1.872, 7.095, 18.667], [1.19, 7.204, 24.466], [9.943, 8.499, 24.094], [4.868, 4.705, 19.243], [2.94, 1.999, 22.507], [3.682, 1.795, 18.588], [4.689, 0.584, 22.992], [4.687, 5.833, 22.985], [8.258, 10.03, 19.261], [6.443, 7.245, 22.503], [5.12, 8.571, 19.76], [8.185, 1.952, 24.463], [10.061, 2.214, 16.976], [6.532, 5.878, 18.737], [2.901, 2.468, 20.477], [8.191, 7.202, 24.459], [1.189, 5.838, 22.989], [8.124, 4.6, 18.618], [1.186, 4.398, 24.519], [1.094, 3.093, 15.642], [6.223, 3.043, 15.504], [2.663, 5.37, 14.474], [4.688, 4.393, 24.513], [1.127, 4.987, 19.233], [0.91, 6.142, 20.847], [9.946, 2.001, 22.508], [2.94, 8.497, 24.092], [5.616, 2.112, 12.73], [8.104, 8.552, 20.59], [2.483, 9.69, 18.631], [4.882, 3.302, 20.686], [8.188, 4.394, 24.514], [8.308, 3.262, 20.092], [9.942, 9.971, 22.705], [8.135, 5.983, 20.848], [4.87, 10.352, 17.136], [6.439, 4.718, 22.7], [4.428, 10.246, 19.159], [7.333, 8.55, 18.081], [4.691, 7.2, 24.459], [2.938, 7.248, 22.505], [9.95, 7.25, 22.506], [6.248, 3.196, 18.549], [8.188, 5.833, 22.988], [1.3, 0.982, 20.733], [2.936, 4.721, 22.704], [8.189, 0.583, 22.992], [4.692, 9.641, 24.517], [8.188, 9.643, 24.518], [1.192, 9.647, 24.522], [6.416, 7.246, 20.382], [8.716, 9.235, 15.907], [6.179, 1.794, 14.316], [9.519, 0.95, 18.486], [4.862, 9.929, 15.486], [8.055, 1.792, 14.366], [0.741, 8.568, 16.588], [7.814, 6.573, 16.297], [3.415, 9.57, 14.841], [10.414, 5.498, 14.757], [5.833, 5.446, 15.163], [2.092, 1.174, 14.094], [7.428, 8.148, 16.439], [9.721, 5.813, 18.815], [9.639, 4.951, 13.281], [6.274, 0.058, 14.524], [8.643, 3.538, 17.003], [1.368, 4.792, 15.501], [0.376, 3.115, 18.506], [5.842, 8.296, 15.661], [10.29, 8.796, 19.22], [6.488, 0.538, 19.057], [8.218, 1.978, 11.806], [10.068, 0.634, 12.962], [4.406, 4.303, 17.108], [1.282, 8.566, 18.285]]}, "run_times": ["melt and quench of 2 cells with the learned potential PET-MAD, 64 runs (169 atoms): 2,301 to 7,429 s each on 4 vCPUs (AMD EPYC, Intel Xeon).", "r²SCAN relaxation, 128 runs (169 atoms): 111 to 795 s each on 16 vCPUs (AMD EPYC, Intel Xeon).", "HSE06 single point, 4 runs (169 atoms): 723 to 1,147 s each on 16 vCPUs (AMD EPYC, Intel Xeon)."]}